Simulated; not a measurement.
{"formula": "Ag12ZnAl3", "space_group": "P4/mmm", "property": "optical response and colour of a metal", "method": {"name": "r²SCAN", "program": "dft", "known_error": "In our tests on 21 metals, its reflectance near 633 nm missed the measured one by 4 percentage points in the median, but by 19 to 28 in copper, TiN and AuAl₂, and in an earlier test by 38 in VN."}, "notes": ["The spectrum is that of independent particles, without local fields or spin–orbit coupling. The free electrons' damping isn't calculated, but taken as 0.1 eV. The transitions between bands are smeared by 0.1 eV, and their lifetimes, which would smooth peaks and dips, are left out.", "A reflectance is a flat surface's at normal incidence, and the colour is that of its mirror reflection in daylight. They and ε are means over polarisations. The film is free-standing and has that mean ε, and the sunlight is AM1.5G. The sphere is far smaller than the wavelength, and a value for a range is a mean over photon energy.", "r²SCAN puts the filled d bands of Ag too high, so any transitions from them begin too low, in a true metal by some tenths of an eV.", "The lowest plasmon is taken as the first energy at which ε₁ rises through zero with an ε₂ under 2, or under 5 if that zero is sharp."], "values": {"unscreened_plasma_energy_of_free_electrons_eV": 7.75, "least_unscreened_plasma_energy_over_polarisations_eV": 7.38, "polarisation_of_plasmon_and_onset": "none, as they are those of the mean ε", "lowest_plasmon_eV": null, "interband_onset_eV": null, "reflectance_percent": {"450 nm": 60, "550 nm": 78, "633 nm": 78, "650 nm": 77}, "permittivity_at_633_nm": {"ε1": -16, "ε2": 11}, "interband_ε2": {"0.5 eV": 87, "0.75 eV": 29, "1 eV": 10, "1.25 eV": 5.7, "1.5 eV": 5.1, "2 eV": 9.4, "3 eV": 6.2, "5 eV": 4.1}, "plasmonic_quality_−ε1/ε2_at_633_nm": 1.5, "colour_CIELAB": {"L*": 90, "a*": -5, "b*": 12, "C*": 13}, "sunlight_absorbed_by_an_opaque_piece_percent": 17, "daylight_through_a_10_nm_film_percent": 37, "width_of_hyperbolic_range_eV": 0.0, "absorption_of_a_small_sphere_in_water_um2_per_um3": {"400 to 700 nm": 25, "700 to 1350 nm": 1.7}, "mean_interband_ε2_from_800_to_2500_nm": 21}, "structure": {"cell": {"a": 4.067, "c": 16.072}, "sites": [["Ag", "1a", 0, 0, 0], ["Ag", "1b", 0, 0, 0.5], ["Ag", "2g", 0, 0, 0.2491], ["Ag", "4i", 0, 0.5, 0.1245], ["Ag", "4i", 0, 0.5, 0.3745], ["Zn", "1c", 0.5, 0.5, 0], ["Al", "1d", 0.5, 0.5, 0.5], ["Al", "2h", 0.5, 0.5, 0.249]], "relaxed_in": "r²SCAN", "starting_structure": "a calculated one from the Alexandria database"}, "ground_state": {"method": "r²SCAN", "program": "dft", "energy_above_hull_meV_per_atom": 43, "magnetic_order": "none"}, "notes_on_the_results": {"notes": ["The free electrons' plasma energy is 7.75 eV (7.9 across c and 7.4 along c). The mean ε₁ first rises through zero at 7.71 eV, but with an ε₂ of 2.5 that is too damped to count as a plasmon. With such a loss a zero counts only if its width is under a fifth of its energy, and this one's width is more than that energy. The mean ε has no plasmon up to 22 eV.", "Up to 8 eV, the mean ε₂ of the transitions between bands has local peaks of 10 at 1.9 eV and 6.3 at 3.1 eV. It is already over 1 at 0.3 eV, the lowest energy that is looked at, so no onset is given.", "The absorption of a small sphere of it in water has no strong, clear peak between 0.5 and 5 eV, but rises to 105 μm² per μm³ by 5 eV. The sphere's plasmon needs ε₁ near −3.5 and a small ε₂."]}, "run_times": {"this_property": ["r²SCAN single point with independent-particle optics (16 atoms, 256 k-points, 128-point k-mesh for the optics, 208 bands, k·p interpolation between the k-points): 3.0 min on 4 vCPUs (AMD EPYC)."]}}